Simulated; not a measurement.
{"formula": "K2ZnSnBr6", "space_group": "R3", "property": "refractive index and optical absorption", "method": {"name": "r²SCAN+rVV10 by independent particles, moved to HSE06's gap, without excitons, local fields, phonons or spin–orbit coupling", "program": "dft", "known_error": "In our tests on 54 crystals with direct gaps over 1.2 eV, it missed the refractive index measured below the gap by 3% on average, while Abbe numbers were about a quarter too high, and absorption near the edge was often only half the measured."}, "notes": ["The onsets share the error of HSE06's gap. In our tests on 31 oxides and halides of Zn, Cd, Ga, In, Ge, Sn or Sb, HSE06's gap was nearly always narrower than the measured one, by 0.55 eV on average.", "Coordinates of k are in the reciprocal axes of the conventional cell.", "The remaining notes are on the crystal's structure and ground state.", "The gap of a halide in r²SCAN+rVV10 is typically 25 to 35% too narrow, by our tests."], "caution": "The crystal's structure or ground state is in some doubt; see the notes after the results.", "structure": {"cell": {"a": 7.672, "c": 20.865}, "sites": [["K", "3a", 0, 0, 0], ["K", "3a", 0, 0, 0.4889], ["Zn", "3a", 0, 0, 0.2415], ["Sn", "3a", 0, 0, 0.7767], ["Br", "9b", 0.0591, 0.3446, 0.8902], ["Br", "9b", 0.0698, 0.7382, 0.3773]], "relaxed_in": "r²SCAN+rVV10", "starting_structure": "a calculated one from the Alexandria database"}, "values": {"refractive_index_at_long_wavelengths": 1.85, "electronic_permittivity": 3.42, "refractive_index_at_589_nm": 1.92, "refractive_index_at_589_nm_by_polarisation": {"across c": 1.94, "along c": 1.88}, "birefringence_at_long_wavelengths": 0.061, "birefringence_at_589_nm": 0.064, "abbe_number": 15, "onset_of_direct_absorption_at_1_per_μm_eV": 3.51, "onset_above_band_gap_eV": 0.05, "onset_of_direct_absorption_at_10_per_μm_eV": 3.69, "direct_absorption_at_589_nm_per_μm": 0, "efficiency_of_an_ideal_solar_cell_0.5_μm_thick_by_direct_absorption_percent": 1.2}, "ground_state": {"method": "r²SCAN+rVV10", "program": "dft", "energy_above_hull_meV_per_atom": 81, "magnetic_order": "none"}, "notes_on_the_results": {"notes": ["Every transition is moved up by 0.52 eV, which makes the least direct gap 3.50 eV, as in HSE06. The band gap in HSE06 is 3.46 eV, and without phonons nothing is absorbed between the two.", "The transition across r²SCAN+rVV10's least direct gap, at the zone-boundary point k = (0, 0, 1.5), is allowed: its Kane energy 2|p|²/m is 1.59 eV, as a mean over polarisations (0.00 across c and 4.8 along c).", "Some polarisation reaches 1 per μm at 3.50 eV, and at 3.64 eV all of them do, a spread of 0.15 eV. By axis, it is first reached at 3.64 eV across c and 3.50 eV along c.", "Up to 10 eV, the mean ε₂, smoothed by 0.1 eV, has peaks of 2.5 at 3.9 eV, 4.0 at 4.9 eV, 4.0 at 6.6 eV and 3.4 at 9.1 eV.", "The remaining notes are on the crystal's structure and ground state.", "The crystal's relaxation moved far from the starting structure."]}, "run_times": {"this_property": ["HSE06 single point with band energies (10 atoms, 3×3×3 k-mesh, bands at 6 k-points): 45 s on 16 vCPUs (Intel Xeon).", "r²SCAN+rVV10 single point with independent-particle optics (10 atoms, 4×4×4 k-mesh, 104 bands, k·p interpolation between the k-points): 53 s on 4 vCPUs (Intel Xeon).", "r²SCAN+rVV10 single point with independent-particle optics (10 atoms, 4×4×4 k-mesh, 1 k-point for the optics, 25 empty bands): 59 s on 4 vCPUs (Intel Xeon).", "Together these used 19 vCPU-minutes."]}}